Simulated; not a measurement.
{"formula": "ZnCoP2O7", "space_group": "C2", "property": "band gap and magnetic moments under pressure", "method": {"name": "r²SCAN+U (U = 2.3 eV on Co), from cells of slightly less and more volume with the shape and atoms relaxed, at 0 K", "program": "dft", "known_error": "In our tests of r²SCAN on nine mostly stiff crystals without moments, the gap's dE/d ln V was on average 1.0 eV from the measured one and its dE/dP 7 meV per GPa, though a soft crystal's error per GPa can be many times that, and those tests say nothing of a magnet's slopes."}, "notes": ["The remaining notes are on the crystal's structure and ground state.", "In our tests on oxides, the gap in r²SCAN with a U missed measured ones by 0.5 eV on average, and was about as often too wide as too narrow.", "r²SCAN+U can choose the wrong magnetic order, or give one to a crystal that really has none."], "caution": "Some of these results are doubtful; see the notes after them.", "structure": {"cell": {"a": 6.539, "b": 8.3, "c": 4.505, "beta": 103.86}, "sites": [["Zn", "2a", 0, 0, 0], ["Co", "2a", 0, 0.3804, 0], ["P", "4c", 0.2172, 0.6921, 0.4073], ["O", "2b", 0, 0.6978, 0.5], ["O", "4c", 0.1203, 0.1905, 0.2869], ["O", "4c", 0.2237, 0.539, 0.2247], ["O", "4c", 0.2266, 0.8438, 0.2194]], "relaxed_in": "r²SCAN+U (U = 2.3 eV on Co)", "starting_structure": "a calculated one from the Open Quantum Materials Database"}, "values": {"gap_slope_with_pressure_meV_per_GPa": -5.4, "gap_slope_with_log_volume_eV": 0.73, "least_direct_gap_slope_with_log_volume_eV": 0.65, "log_moment_slope_with_log_volume": 0.0, "hydrostatic_bulk_modulus_GPa": 136}, "ground_state": {"method": "r²SCAN+U", "program": "dft", "energy_above_hull_meV_per_atom": 12, "band_gap_eV": 3.81, "magnetic_order": "antiferromagnetic"}, "notes_on_the_results": {"notes": ["With 2% less and more volume (steps of 0.02 in ln V), and the shape and atoms relaxed, in the same magnetic order, the pressure changes by +2.87 and −2.56 GPa, which is a bulk modulus of 136 GPa. Each 1% of volume changes a by 0.42%, b by 0.35% and c by 0.33%, and the angles too.", "The r²SCAN+U gap changes by −17 meV when squeezed and by +13 meV when stretched, so dE/d ln V is 0.73 eV and dE/dP is −5.4 meV per GPa.", "The least direct gap changes by −15 meV when squeezed and by +11 meV when stretched, so its dE/d ln V is 0.65 eV and its dE/dP is −4.8 meV per GPa.", "The integral of the spin density's size, which is 0.27 μB per atom, changes by 0.00% when squeezed and by 0.00% when stretched, so d ln m/d ln V is 0.00.", "Its elastic constants didn't settle whether the structure is mechanically stable, and these results are for it with its symmetry kept.", "A slope of under 1 eV in the volume is within the method's error, so even its sign is unsure.", "The remaining notes are on the crystal's structure and ground state.", "The crystal lies 12 meV per atom above another structure of this formula, one from the Materials Project in space group P2_1/c."]}, "run_times": {"this_property": ["r²SCAN+U relaxation in a fixed cell, 7 runs (22 atoms, 144 k-points, spin-polarised): from 24 s (4 steps) to 83 s (5 steps) on 16 vCPUs (AMD EPYC), summing to 6.1 min.", "r²SCAN+U single point with band energies, 3 runs (22 atoms, 144 k-points, bands at 56 k-points, spin-polarised): 25 to 31 s each on 16 vCPUs (AMD EPYC), summing to 82 s.", "Together these used 2.0 vCPU-hours."]}}